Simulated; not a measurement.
{"property": "hyperfine couplings of a paramagnetic defect, as ESR and ENDOR would see them", "host": "4H-SiC", "formula": "SiC", "defect": "Au on a site of Si", "symbol": "Au_Si", "charge": 1, "spin_S": "1", "lies_on": "the hexagonal site of Si", "method": "Every coupling is calculated by DFT, and not measured, in the plane-wave PAW program VASP 6.6.1 (a patched build), with the tensors as in Szász, Hornos, Marsman and Gali (Phys. Rev. B 88, 075202). Each is under its method's name: the screened hybrid HSE06; DD-PBE0, an unscreened hybrid with a share of 1/ε∞ = 0.151 of exact exchange (with ε∞ from r²SCAN in our DFT code); the meta-GGA r²SCAN; or the GGA PBEsol. With less exact exchange a trapped carrier tends to spread further. The cell has 160 sites, on r²SCAN's lattice from our DFT code, with the Γ point alone, a cutoff of 400 eV and the PAW files Au, C and Si_GW. The starting structure and the spin came from an earlier search over sites, shapes and spins, in r²SCAN and HSE06 in our DFT code. HSE06 relaxed it at that spin, aiming at forces under 0.05 eV/Å. Each method was then made self-consistent at that one structure and spin, from HSE06's orbitals. To show the one k-point's error, which is probably smaller in the hybrids, PBEsol was also run on a 2×2×2 Monkhorst–Pack mesh. The contact term includes VASP's perturbative term for the core's polarisation at Au and C, which VASP finds with a GGA's potential in every method. It leaves out the frozen core's polarisation at Si. No quadrupole coupling is given for Au, as the field gradient there depends too much on the PAW file or on spin–orbit coupling. No zero-field splitting is given, since this method can't give one for spins on heavier atoms or on separate anions. The calculation is scalar-relativistic, with no spin–orbit coupling, and so has no g shift and no orbital term. It has no vibrations either. Nuclear spins, moments and abundances are from EasySpin's table, after Stone (IAEA INDC(NDS)-0658 and 0650).", "lab_check": "For transition-metal guests' own nuclei, the method missed its check against 28 measured couplings: HSE06's median error in a coupling's size was 39%, with 8 within 30%. DD-PBE0's was 39%, r²SCAN's 51% and PBEsol's 48%. Even the 16 d³ and d⁵ ions of V to Fe, which have little orbital moment, were all too small in size in HSE06, by 30 to 57%. The 5 d⁷ and d⁸ ions of Co, Ni and Cu, whose orbital term is left out, were all too large, by 15 to 216%. For nuclei other than transition-metal guests' own, the method passed its check against 73 measured couplings of 45 centres: HSE06's median error in a coupling's size was 7%, with 65 within 30%. DD-PBE0's was 7%, r²SCAN's 10% and PBEsol's 19%. HSE06's median error in 16 measured quadrupole couplings' sizes was 8%, and 58 of 71 centres had the point group of their source's model. Signs weren't checked, and many of the measured values were read from abstracts or from others' tables. Another 8 measured centres have no finished calculation.", "known_error": "In tests in HSE06 on a few centres, the largest coupling of the atom with the most spin changed by up to 7% in a cell twice as large (5 centres, in SiC, AlN, Si₃N₄ and HfO₂), by up to 3% with a higher cutoff and finer grids (9 centres), and by under 1% when relaxed further (10). In the first two of those tests, weaker couplings changed by up to 11% and 6%. All of those were at the Γ point. For five more centres in smaller cells of InGaZnO₄, In₂O₃ and ZnO, three of them at a mean-value point, the higher cutoff and finer grids changed none by over 4%. In narrower gaps the spin reaches further, and the errors are larger: for Se⁺ in Si, in PBEsol, 512 sites on a mesh changed the nearest Si's coupling by about 20%, and a weaker one by over a factor of two. Each PAW file was tested on a few small radicals or free ions, against all-electron X2C in PySCF in the same functional, with the coupling's operator by our own code. Each isotope below has VASP's error in a for the worst test with s-like spin, and for the worst with pure p or d spin, whose a comes from polarisation alone, where there was such a test. Those errors are percentages of the all-electron HSE06 value, and a positive one lies on the side away from zero. With p or d spin, much of r²SCAN's and PBEsol's difference from HSE06 in a is this error in the core's treatment, so b and the atoms' spins compare the functionals more fairly. The field gradients weren't tested in that way. Quadrupole couplings of B, Zn, Ga, Ge and In may be somewhat off. Searching 47 defects again, with three times the random moves, found a state that was over 0.1 eV lower at 5 of their 154 stable charges (3%), all in oxides.", "definitions": "Couplings are for H = S·A·I, with the state's whole spin S, and include the sign of the isotope's magnetic moment. The isotropic part a is the contact term. The axial part b is half of the dipolar principal value of largest size, so an axial tensor has a + 2b along its axis and a − b across it. At g = 2, 28.0 MHz splits a line by 1 mT. Vzz is the electric field gradient's principal value of largest size, and η is |Vxx − Vyy|/|Vzz|. In the methods other than HSE06, b and Vzz are from the principal values whose axes lie nearest to HSE06's. An atom's spin is the net spin, in electrons, of all the space that is nearer to it than to any other atom, so a vacancy's is shared among its neighbours. The parts by angular momentum are those within its PAW sphere, which misses much of a diffuse orbital and can take in some of a neighbour's. Places are in Å from the defect's middle. They and the axes are in the Cartesian frame of the primitive cell below. A small v is a vacancy.", "notes": ["Another state, with S = 0, was relaxed too, and in HSE06 lies 0.06 eV above this one, which is too close to tell which is the ground state.", "Spin lies in the d shell of Au. Except in high-spin d⁵ and octahedral d³, the missing orbital term can change its couplings by up to a factor of three, or even their sign."], "structure_in_HSE06": {"in_words": "One Au lies on a 4-fold site of Si, with 4 C at 2.09 to 2.14 Å.", "atoms_as_element_x_y_z_spin": ["Au 0.00 0.00 0.00 0.38", "C 0.03 1.97 -0.71 0.16", "C 1.73 -0.95 -0.70 0.16", "C -1.74 -0.99 -0.70 0.39", "C 0.00 0.00 2.14 0.39"]}, "spin_on_all_atoms_by_element": {"HSE06": {"Au": 0.38, "C": 1.46, "Si": 0.17}, "DD-PBE0": {"Au": 0.38, "C": 1.43, "Si": 0.19}, "r²SCAN": {"Au": 0.38, "C": 1.46, "Si": 0.16}, "PBEsol": {"Au": 0.37, "C": 1.4, "Si": 0.23}, "PBEsol on the mesh": {"Au": 0.39, "C": 1.39, "Si": 0.23}}, "isotopes": {"¹⁹⁷Au": {"I": "3/2", "γ/2π_MHz/T": 0.741, "Q_barn": 0.547, "natural_abundance_percent": 100.0, "tests_on_radicals": {"with pure d spin": {"all_electron_a_in_HSE06_MHz": -179, "VASP's_error_percent": {"HSE06": -9, "PBEsol": 14}}, "with s-like spin": {"all_electron_a_in_HSE06_MHz": 2786, "VASP's_error_percent": {"HSE06": 5, "r²SCAN": 8, "PBEsol": 12}}, "VASP's_error_in_b_in_HSE06_percent": 25}}, "¹³C": {"I": "1/2", "γ/2π_MHz/T": 10.708, "natural_abundance_percent": 1.07, "tests_on_radicals": {"with s-like spin": {"all_electron_a_in_HSE06_MHz": 288, "VASP's_error_percent": {"HSE06": 1, "r²SCAN": 9, "PBEsol": 5}}, "with pure p spin": {"all_electron_a_in_HSE06_MHz": 83.2, "VASP's_error_percent": {"HSE06": 5, "r²SCAN": 40, "PBEsol": 19}}, "VASP's_error_in_b_in_HSE06_percent": 3}}, "²⁹Si": {"I": "1/2", "γ/2π_MHz/T": -8.465, "natural_abundance_percent": 4.6832, "tests_on_radicals": {"with s-like spin": {"all_electron_a_in_HSE06_MHz": -416, "VASP's_error_percent": {"HSE06": 1, "r²SCAN": -5, "PBEsol": 2}}, "with pure p spin": {"all_electron_a_in_HSE06_MHz": -145, "VASP's_error_percent": {"HSE06": 3, "r²SCAN": -15, "PBEsol": 8}}, "VASP's_error_in_b_in_HSE06_percent": -1}}}, "about_the_shells": "No symmetry was imposed on the runs. The approximate point group has those of the crystal's operations that keep the nearby atoms within 0.07 Å (0.2 Å in a flexible network, if its bonds match), and the main spins and their couplings within 15%, in HSE06 or on a mesh if one was run. Spins and tensors are averaged over it, since the supercell and its k-point often have less symmetry than the defect. Where they split like nuclei by more than that, the group found is too low. A shell is the nuclei of one element that lie about as far from the defect's middle and whose principal values match within about 5% of the largest, by symmetry or by chance. Its values are their mean, and its place, neighbours and axis are those of one of them. Only the defect's own atoms, those with the most spin and the most strongly coupled are given, and none that lies nearly as close to the defect's image in the next cell. The values are for one frozen structure, whose spin can be gathered on fewer atoms than ESR finds. A real centre that hops or tunnels between like distortions shows their average, and one on another of the host's sites may differ.", "approximate_point_group": "Cs", "shells": [{"nucleus": "¹⁹⁷Au", "count": 1, "role": "the defect's own", "place_Å": "0.00 0.00 0.00", "from_the_nearest_atom_with_the_most_spin_Å": 2.14, "neighbours": "4 C at 2.09 to 2.14 Å", "spin_on_each_atom": {"HSE06": 0.377, "DD-PBE0": 0.381, "r²SCAN": 0.38, "PBEsol": 0.37, "PBEsol on the mesh": 0.385}, "spin_in_its_sphere_in_HSE06": {"s": -0.015, "p": 0.177, "d": 0.194}, "isotropic_a_MHz": {"HSE06": -78.6, "DD-PBE0": -65.0, "r²SCAN": -74.1, "PBEsol": -33.5, "PBEsol on the mesh": -35.4}, "core's_part_of_a_in_HSE06_MHz": -15.2, "axial_b_MHz": {"HSE06": -10.3, "DD-PBE0": -9.94, "r²SCAN": -9.45, "PBEsol": -8.91, "PBEsol on the mesh": -7.93}, "principal_values_in_HSE06_MHz": [-99.3, -72.5, -64.0], "axis_of_b_in_HSE06": "-0.50 0.87 0.00"}, {"nucleus": "¹³C", "count": 1, "role": "the one with the most spin in HSE06", "place_Å": "0.00 0.00 2.14", "neighbours": "3 Si at 1.86 Å and 1 Au at 2.14 Å", "spin_on_each_atom": {"HSE06": 0.391, "DD-PBE0": 0.369, "r²SCAN": 0.373, "PBEsol": 0.317, "PBEsol on the mesh": 0.323}, "spin_in_its_sphere_in_HSE06": {"s": 0.013, "p": 0.206}, "isotropic_a_MHz": {"HSE06": 22.3, "DD-PBE0": 19.6, "r²SCAN": 33.9, "PBEsol": 15.7, "PBEsol on the mesh": 16.0}, "core's_part_of_a_in_HSE06_MHz": -21.4, "axial_b_MHz": {"HSE06": 17.3, "DD-PBE0": 16.3, "r²SCAN": 17.0, "PBEsol": 13.3, "PBEsol on the mesh": 13.7}, "principal_values_in_HSE06_MHz": [56.8, 6.77, 3.24], "axis_of_b_in_HSE06": "-0.01 -0.01 1.00"}, {"nucleus": "¹³C", "count": 1, "place_Å": "-1.74 -0.99 -0.70", "from_the_nearest_atom_with_the_most_spin_Å": 3.47, "neighbours": "3 Si at 1.86 Å and 1 Au at 2.12 Å", "spin_on_each_atom": {"HSE06": 0.39, "DD-PBE0": 0.369, "r²SCAN": 0.372, "PBEsol": 0.32, "PBEsol on the mesh": 0.316}, "spin_in_its_sphere_in_HSE06": {"s": 0.012, "p": 0.209}, "isotropic_a_MHz": {"HSE06": 18.2, "DD-PBE0": 15.6, "r²SCAN": 29.9, "PBEsol": 11.9, "PBEsol on the mesh": 12.3}, "core's_part_of_a_in_HSE06_MHz": -21.9, "axial_b_MHz": {"HSE06": 17.5, "DD-PBE0": 16.5, "r²SCAN": 17.2, "PBEsol": 13.5, "PBEsol on the mesh": 13.4}, "principal_values_in_HSE06_MHz": [53.1, 2.76, -1.2], "axis_of_b_in_HSE06": "0.82 0.48 0.31"}, {"nucleus": "¹³C", "count": 2, "place_Å": "1.73 -0.95 -0.70", "from_the_nearest_atom_with_the_most_spin_Å": 3.45, "neighbours": "3 Si at 1.87 to 1.90 Å and 1 Au at 2.09 Å", "spin_on_each_atom": {"HSE06": 0.159, "DD-PBE0": 0.155, "r²SCAN": 0.159, "PBEsol": 0.146, "PBEsol on the mesh": 0.159}, "spin_in_its_sphere_in_HSE06": {"s": 0.004, "p": 0.083}, "isotropic_a_MHz": {"HSE06": 5.18, "DD-PBE0": 4.51, "r²SCAN": 11.2, "PBEsol": 3.8, "PBEsol on the mesh": 5.09}, "core's_part_of_a_in_HSE06_MHz": -8.84, "axial_b_MHz": {"HSE06": 7.03, "DD-PBE0": 6.65, "r²SCAN": 6.92, "PBEsol": 5.46, "PBEsol on the mesh": 5.83}, "principal_values_in_HSE06_MHz": [19.2, -4.18, 0.48], "axis_of_b_in_HSE06": "0.88 -0.12 -0.47"}, {"nucleus": "¹³C", "count": 3, "place_Å": "-3.10 -1.78 -3.15", "from_the_nearest_atom_with_the_most_spin_Å": 6.38, "neighbours": "4 Si at 1.88 to 1.89 Å", "spin_on_each_atom": {"HSE06": 0.035, "DD-PBE0": 0.036, "r²SCAN": 0.037, "PBEsol": 0.038, "PBEsol on the mesh": 0.036}, "spin_in_its_sphere_in_HSE06": {"s": 0.003, "p": 0.021}, "isotropic_a_MHz": {"HSE06": 6.86, "DD-PBE0": 6.48, "r²SCAN": 7.95, "PBEsol": 5.89, "PBEsol on the mesh": 5.9}, "core's_part_of_a_in_HSE06_MHz": -1.99, "axial_b_MHz": {"HSE06": 1.98, "DD-PBE0": 2.02, "r²SCAN": 2.09, "PBEsol": 2.06, "PBEsol on the mesh": 1.93}, "principal_values_in_HSE06_MHz": [10.8, 4.92, 4.82], "axis_of_b_in_HSE06": "0.71 0.41 0.58"}, {"nucleus": "²⁹Si", "count": 2, "place_Å": "-3.13 0.01 0.03", "from_the_nearest_atom_with_the_most_spin_Å": 3.78, "neighbours": "4 C at 1.86 to 1.89 Å", "spin_on_each_atom": {"HSE06": 0.011, "DD-PBE0": 0.012, "r²SCAN": 0.01, "PBEsol": 0.015, "PBEsol on the mesh": 0.015}, "spin_in_its_sphere_in_HSE06": {"s": -0.002, "p": -0.005, "d": 0.009}, "isotropic_a_MHz": {"HSE06": 9.98, "DD-PBE0": 8.79, "r²SCAN": 9.42, "PBEsol": 6.05, "PBEsol on the mesh": 4.52}, "axial_b_MHz": {"HSE06": -0.17, "DD-PBE0": -0.19, "r²SCAN": -0.16, "PBEsol": -0.21, "PBEsol on the mesh": -0.25}, "principal_values_in_HSE06_MHz": [10.2, 10.1, 9.63], "axis_of_b_in_HSE06": "0.76 -0.64 -0.10"}, {"nucleus": "¹³C", "count": 1, "place_Å": "-1.55 -0.89 4.45", "from_the_nearest_atom_with_the_most_spin_Å": 2.92, "neighbours": "4 Si at 1.88 to 1.89 Å", "spin_on_each_atom": {"HSE06": 0.032, "DD-PBE0": 0.033, "r²SCAN": 0.033, "PBEsol": 0.034, "PBEsol on the mesh": 0.032}, "spin_in_its_sphere_in_HSE06": {"s": 0.002, "p": 0.018}, "isotropic_a_MHz": {"HSE06": 6.08, "DD-PBE0": 5.63, "r²SCAN": 6.96, "PBEsol": 4.81, "PBEsol on the mesh": 4.98}, "core's_part_of_a_in_HSE06_MHz": -1.78, "axial_b_MHz": {"HSE06": 1.81, "DD-PBE0": 1.83, "r²SCAN": 1.89, "PBEsol": 1.81, "PBEsol on the mesh": 1.71}, "principal_values_in_HSE06_MHz": [9.7, 4.31, 4.24], "axis_of_b_in_HSE06": "-0.30 -0.17 0.94"}, {"nucleus": "²⁹Si", "count": 2, "place_Å": "1.57 -0.90 2.57", "from_the_nearest_atom_with_the_most_spin_Å": 1.86, "neighbours": "4 C at 1.86 to 1.88 Å", "spin_on_each_atom": {"HSE06": 0.009, "DD-PBE0": 0.01, "r²SCAN": 0.008, "PBEsol": 0.012, "PBEsol on the mesh": 0.012}, "spin_in_its_sphere_in_HSE06": {"s": -0.002, "p": -0.004, "d": 0.007}, "isotropic_a_MHz": {"HSE06": 8.19, "DD-PBE0": 7.03, "r²SCAN": 7.57, "PBEsol": 4.56, "PBEsol on the mesh": 4.45}, "axial_b_MHz": {"HSE06": -0.2, "DD-PBE0": -0.23, "r²SCAN": -0.18, "PBEsol": -0.27, "PBEsol on the mesh": -0.34}, "principal_values_in_HSE06_MHz": [8.45, 8.34, 7.79], "axis_of_b_in_HSE06": "-0.69 0.71 -0.12"}], "agreement_between_methods": {"about": "Each is against HSE06. The overlap is 1 − Σ|s − s′|/Σ(|s| + |s′|) over all atoms, and is 1 where their spins are the same. The counts and the mean are over the shells above that have a principal value of 5 MHz or more in HSE06, and the mean is of the changes' sizes, in the principal value whose axis lies nearest to that of HSE06's largest.", "DD-PBE0": {"overlap_of_the_atoms'_spins": 0.98, "shells_with_the_same_sign_of_a": "8 of 8", "same_strongest_shell": true, "mean_change_in_the_largest_principal_value_percent": 9}, "r²SCAN": {"overlap_of_the_atoms'_spins": 0.98, "shells_with_the_same_sign_of_a": "8 of 8", "same_strongest_shell": true, "mean_change_in_the_largest_principal_value_percent": 14}, "PBEsol": {"overlap_of_the_atoms'_spins": 0.91, "shells_with_the_same_sign_of_a": "8 of 8", "same_strongest_shell": true, "mean_change_in_the_largest_principal_value_percent": 29}}, "host_crystal": {"space_group": "P6_3mc", "primitive_cell_Å": ["3.0779 0.0000 0.0000", "-1.5390 2.6655 0.0000", "0.0000 0.0000 10.0772"], "supercell_matrix": [[0, 4, 0], [2, -1, -1], [-5, -2, 0]], "nearest_image_Å": 12.3}, "run_times": ["a rough start in PBEsol or PBEsol+U, an HSE06 relaxation, and the couplings in HSE06 and then in the three other methods, and in PBEsol on a mesh, in VASP (160 atoms): 4,498 s on 16 vCPUs (AMD EPYC).", "a rough start in PBEsol or PBEsol+U and an HSE06 relaxation of the other state, in VASP (160 atoms): 6,428 s on 16 vCPUs (AMD EPYC)."]}